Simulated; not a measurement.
{"formula": "WB3", "space_group": "R-3m", "property": "plasma frequency and Fermi velocity", "method": {"name": "r²SCAN", "program": "The DFT code and BoltzTraP2 26.3.1", "known_error": "In our tests on 28 metals, its plasma frequencies missed the measured ones by 13% in the median and were mostly too high, most of all in the magnets Fe and FeSn, at 1.7 and 2.6 times the measured."}, "notes": ["BoltzTraP2 interpolated the bands from 7106 irreducible k-points. The sums over the Fermi surface are at 300 K, without spin–orbit coupling. The plasma frequency is Drude's, unscreened. All electrons are taken to have one mean free path λ, which isn't calculated. Correlations that make electrons heavier are left out."], "values": {"plasma_frequency_eV": 3.21, "rms_fermi_velocity_1e5_m_per_s": 6.32, "resistivity_times_mean_free_path_1e-16_ohm_m2": 31.7, "lowest_plasma_frequency_eV": 3.13, "highest_plasma_frequency_eV": 3.36, "resistivity_times_mean_free_path_along_best_axis_1e-16_ohm_m2": 30.8, "resistivity_times_mean_free_path_along_worst_axis_1e-16_ohm_m2": 32.2}, "structure": {"cell": {"a": 5.197, "c": 9.378}, "sites": [["W", "6c", 0, 0, 0.166], ["B", "18f", 0.3351, 0, 0]], "relaxed_in": "r²SCAN", "starting_structure": "a calculated one from the Open Quantum Materials Database"}, "ground_state": {"method": "r²SCAN", "program": "dft", "energy_above_hull_meV_per_atom": 0, "magnetic_order": "none"}, "notes_on_the_results": {"notes": ["The plasma frequency is 3.13 eV in the ab plane and 3.36 along c, with a root mean square of 3.21.", "The resistivity times λ is 32.2 × 10⁻¹⁶ Ω m² in the ab plane and 30.8 along c, with a harmonic mean of 31.7."]}, "run_times": {"this_property": ["r²SCAN single point with band energies (8 atoms, 9×9×9 k-mesh, bands at 119 k-points): 8 s on 4 vCPUs (AMD EPYC).", "r²SCAN single point with band energies, 10 runs (8 atoms, 9×9×9 k-mesh): from 4 s (bands at 320 k-points) to 12 s (bands at 2,369 k-points) on 16 vCPUs (AMD EPYC), summing to 71 s.", "BoltzTraP2, band interpolation and Boltzmann transport, 4 runs (8 atoms, 2 bands): from 6 s (119 irreducible k-points) to 28 s (2,054 irreducible k-points) on 4 vCPUs (AMD EPYC), summing to 50 s.", "BoltzTraP2, band interpolation and Boltzmann transport (8 atoms, 2 bands, 7,106 irreducible k-points): 3.7 min on 32 vCPUs (AMD EPYC).", "Together these used 2.4 vCPU-hours."]}}